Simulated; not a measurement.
{"series": "A free film of a compound in the phase tetragonal (P4₂/nmc) with (100) faces, 8 layers of cations thick, at its crystal's own lattice, with 2 × (H2O taken up) on each face of the cell", "what_changes": "the compound", "about": "These values are gathered from the members' own records, and the series may have further members that aren't given here. A pair of members is compared in the methods that have both. The methods disagree on it if two put it in opposite orders, each by more than any stated margin, and it's otherwise too close to tell if one is within that margin. Signs are counted likewise. A percentage is null where the mean size is within the margin. Agreement between methods doesn't show that they're right.", "quantities": [{"quantity": "the mean surface energy of its two faces, against free H2O at 0 K, in J/m²", "methods_and_checks": ["Single points, in VASP unless another code is named, on r²SCAN+rVV10 structures that the learned potential PET-MAD searched, at 0 K with static nuclei. One-shot HSE06 is HSE06's energy and levels on r²SCAN+rVV10's orbitals, without self-consistency. r²SCAN+rVV10's adsorption energies of water, with no vibrations, against 10 heats measured on oxides' powders: 39% off on average (our mark is 25%), and 10 are too large in size; the changes between them are 59% off (mark 50%), and 26 of 33 go the right way. This missed our marks. r²SCAN+rVV10's adsorption energies of water and ammonia, with no vibrations, against 6 from thermal desorption off single faces of TiO2 and MgO: 24% off on average (our mark is 25%), and 5 are too large in size; the changes between them are 40% off (mark 50%), and 6 of 6 go the right way. This met our marks. r²SCAN+rVV10's surface energies with water, against 7 measured on powders: 62% off on average (our mark is 25%), and 0 are too large in size; the changes between them are 92% off (mark 50%), and 13 of 17 go the right way. This missed our marks. A search with twice the effort, from another seed, found a lower form, by over 0.02 J/m², in 3 of 34 films with an ending or moved ions that keep their phase. The largest gain was 0.09 J/m², or 8% of their mean surface energy. The records give the forms so found, but a film with no such start may have missed as much."], "members": [{"member": "HfO2", "r²SCAN+rVV10": 0.28, "r²SCAN": 0.135, "PBEsol": 0.083, "LDA": 0.014, "one-shot HSE06": 0.134}, {"member": "ZrO2", "r²SCAN+rVV10": 0.314, "r²SCAN": 0.181, "PBEsol": 0.125, "LDA": 0.069, "one-shot HSE06": 0.177}, {"member": "Hf0.5Zr0.5O2", "note": "The bare film that its change counts from is only metastable, 0.30 J/m² over one that has left the phase, in r²SCAN+rVV10.", "r²SCAN+rVV10": 0.27, "r²SCAN": 0.131, "PBEsol": 0.086, "LDA": 0.018, "one-shot HSE06": 0.13}], "agreement": {"margin": 0.02, "all methods": {"on_each_member's_sign": {"agree": 1, "disagree": 0, "too_close_to_tell": 2}, "on_each_pair's_order": {"agree": 2, "disagree": 0, "too_close_to_tell": 1}}, "r²SCAN against r²SCAN+rVV10": {"on_each_member's_sign": {"agree": 3, "disagree": 0}, "on_each_pair's_order": {"agree": 2, "disagree": 0, "too_close_to_tell": 1}, "mean_difference": -0.139, "mean_absolute_difference_as_percent_of_the_mean_size": 48.3, "mean_absolute_difference_in_changes_between_members_as_percent_of_their_mean_size": 27.3}, "PBEsol against r²SCAN+rVV10": {"on_each_member's_sign": {"agree": 3, "disagree": 0}, "on_each_pair's_order": {"agree": 2, "disagree": 0, "too_close_to_tell": 1}, "mean_difference": -0.19, "mean_absolute_difference_as_percent_of_the_mean_size": 66.0, "mean_absolute_difference_in_changes_between_members_as_percent_of_their_mean_size": 29.5}, "LDA against r²SCAN+rVV10": {"on_each_member's_sign": {"agree": 1, "disagree": 0, "too_close_to_tell": 2}, "on_each_pair's_order": {"agree": 2, "disagree": 0, "too_close_to_tell": 1}, "mean_difference": -0.254, "mean_absolute_difference_as_percent_of_the_mean_size": 88.3, "mean_absolute_difference_in_changes_between_members_as_percent_of_their_mean_size": 47.7}, "one-shot HSE06 against r²SCAN+rVV10": {"on_each_member's_sign": {"agree": 3, "disagree": 0}, "on_each_pair's_order": {"agree": 2, "disagree": 0, "too_close_to_tell": 1}, "mean_difference": -0.141, "mean_absolute_difference_as_percent_of_the_mean_size": 49.0, "mean_absolute_difference_in_changes_between_members_as_percent_of_their_mean_size": 20.5}}}, {"quantity": "the film's energy over the compound's usual crystal, against free H2O at 0 K, in meV per cation", "methods_and_checks": ["Single points, in VASP unless another code is named, on r²SCAN+rVV10 structures that the learned potential PET-MAD searched, at 0 K with static nuclei. One-shot HSE06 is HSE06's energy and levels on r²SCAN+rVV10's orbitals, without self-consistency. r²SCAN+rVV10's adsorption energies of water, with no vibrations, against 10 heats measured on oxides' powders: 39% off on average (our mark is 25%), and 10 are too large in size; the changes between them are 59% off (mark 50%), and 26 of 33 go the right way. This missed our marks. r²SCAN+rVV10's adsorption energies of water and ammonia, with no vibrations, against 6 from thermal desorption off single faces of TiO2 and MgO: 24% off on average (our mark is 25%), and 5 are too large in size; the changes between them are 40% off (mark 50%), and 6 of 6 go the right way. This met our marks. r²SCAN+rVV10's surface energies with water, against 7 measured on powders: 62% off on average (our mark is 25%), and 0 are too large in size; the changes between them are 92% off (mark 50%), and 13 of 17 go the right way. This missed our marks. A search with twice the effort, from another seed, found a lower form, by over 0.02 J/m², in 3 of 34 films with an ending or moved ions that keep their phase. The largest gain was 0.09 J/m², or 8% of their mean surface energy. The records give the forms so found, but a film with no such start may have missed as much."], "members": [{"member": "HfO2", "r²SCAN+rVV10": 208.1, "r²SCAN": 186.3, "PBEsol": 158.5, "LDA": 118.5, "one-shot HSE06": 193.8}, {"member": "ZrO2", "r²SCAN+rVV10": 152.5, "r²SCAN": 132.5, "PBEsol": 115.1, "LDA": 74.9, "one-shot HSE06": 148.3}, {"member": "Hf0.5Zr0.5O2", "note": "The bare film that its change counts from is only metastable, 0.30 J/m² over one that has left the phase, in r²SCAN+rVV10.", "r²SCAN+rVV10": 172.6, "r²SCAN": 151.7, "PBEsol": 131.4, "LDA": 89.7, "one-shot HSE06": 163.1}], "agreement": {"margin": 3.0, "all methods": {"on_each_member's_sign": {"agree": 3, "disagree": 0}, "on_each_pair's_order": {"agree": 3, "disagree": 0}}, "r²SCAN against r²SCAN+rVV10": {"on_each_member's_sign": {"agree": 3, "disagree": 0}, "on_each_pair's_order": {"agree": 3, "disagree": 0}, "mean_difference": -20.9, "mean_absolute_difference_as_percent_of_the_mean_size": 11.8, "mean_absolute_difference_in_changes_between_members_as_percent_of_their_mean_size": 3.2}, "PBEsol against r²SCAN+rVV10": {"on_each_member's_sign": {"agree": 3, "disagree": 0}, "on_each_pair's_order": {"agree": 3, "disagree": 0}, "mean_difference": -42.7, "mean_absolute_difference_as_percent_of_the_mean_size": 24.0, "mean_absolute_difference_in_changes_between_members_as_percent_of_their_mean_size": 21.9}, "LDA against r²SCAN+rVV10": {"on_each_member's_sign": {"agree": 3, "disagree": 0}, "on_each_pair's_order": {"agree": 3, "disagree": 0}, "mean_difference": -83.4, "mean_absolute_difference_as_percent_of_the_mean_size": 46.9, "mean_absolute_difference_in_changes_between_members_as_percent_of_their_mean_size": 21.6}, "one-shot HSE06 against r²SCAN+rVV10": {"on_each_member's_sign": {"agree": 3, "disagree": 0}, "on_each_pair's_order": {"agree": 3, "disagree": 0}, "mean_difference": -9.33, "mean_absolute_difference_as_percent_of_the_mean_size": 5.3, "mean_absolute_difference_in_changes_between_members_as_percent_of_their_mean_size": 18.2}}}, {"quantity": "the film's gap, in eV", "methods_and_checks": ["Single points, in VASP unless another code is named, on r²SCAN+rVV10 structures that the learned potential PET-MAD searched, at 0 K with static nuclei. One-shot HSE06 is HSE06's energy and levels on r²SCAN+rVV10's orbitals, without self-consistency. The crystals' ionisation energies in HSE06, one-shot or self-consistent, against 9 from photoemission on oxides and GaN: 7% off on average (our mark is 10%), and 3 are too large in size; the changes between them are 71% off (mark 50%), and 24 of 27 go the right way. This missed our marks. A search with twice the effort, from another seed, found a lower form, by over 0.02 J/m², in 3 of 34 films with an ending or moved ions that keep their phase. The largest gain was 0.09 J/m², or 8% of their mean surface energy. The records give the forms so found, but a film with no such start may have missed as much. With hydrogen on the faces, the levels depend on which of several nearly tied arrangements is lowest. In 33 of our first 94 watered films with several forms, those within 0.1 eV of each other differed by over 0.5 eV in the vacuum's step, and by up to 1.9 eV, or 30% of an ionisation energy. One-shot gaps are wider than self-consistent ones by 10% in TiO2, 32% in CeO2, and within 5% of them in our other compounds that had both."], "members": [{"member": "HfO2", "r²SCAN+rVV10": 4.58, "one-shot HSE06": 5.36}, {"member": "ZrO2", "r²SCAN+rVV10": 4.54, "one-shot HSE06": 5.58}, {"member": "Hf0.5Zr0.5O2", "note": "The bare film that its change counts from is only metastable, 0.30 J/m² over one that has left the phase, in r²SCAN+rVV10.", "r²SCAN+rVV10": 4.65, "one-shot HSE06": 5.5}], "agreement": {"margin": 0.05, "one-shot HSE06 against r²SCAN+rVV10": {"on_each_member's_sign": {"agree": 3, "disagree": 0}, "on_each_pair's_order": {"agree": 1, "disagree": 1, "too_close_to_tell": 1}, "mean_difference": 0.89, "mean_absolute_difference_as_percent_of_the_mean_size": 19.4, "mean_absolute_difference_in_changes_between_members_as_percent_of_their_mean_size": 236.4}}}, {"quantity": "the crystal's ionisation energy through the film's faces, as their mean, in eV", "methods_and_checks": ["Single points, in VASP unless another code is named, on r²SCAN+rVV10 structures that the learned potential PET-MAD searched, at 0 K with static nuclei. One-shot HSE06 is HSE06's energy and levels on r²SCAN+rVV10's orbitals, without self-consistency. The crystals' ionisation energies in HSE06, one-shot or self-consistent, against 9 from photoemission on oxides and GaN: 7% off on average (our mark is 10%), and 3 are too large in size; the changes between them are 71% off (mark 50%), and 24 of 27 go the right way. This missed our marks. A search with twice the effort, from another seed, found a lower form, by over 0.02 J/m², in 3 of 34 films with an ending or moved ions that keep their phase. The largest gain was 0.09 J/m², or 8% of their mean surface energy. The records give the forms so found, but a film with no such start may have missed as much. With hydrogen on the faces, the levels depend on which of several nearly tied arrangements is lowest. In 33 of our first 94 watered films with several forms, those within 0.1 eV of each other differed by over 0.5 eV in the vacuum's step, and by up to 1.9 eV, or 30% of an ionisation energy. One-shot gaps are wider than self-consistent ones by 10% in TiO2, 32% in CeO2, and within 5% of them in our other compounds that had both."], "members": [{"member": "HfO2", "r²SCAN+rVV10": 5.48, "one-shot HSE06": 6.18}, {"member": "ZrO2", "r²SCAN+rVV10": 5.62, "one-shot HSE06": 6.34}, {"member": "Hf0.5Zr0.5O2", "note": "The bare film that its change counts from is only metastable, 0.30 J/m² over one that has left the phase, in r²SCAN+rVV10.", "r²SCAN+rVV10": 5.6, "one-shot HSE06": 6.31}], "agreement": {"margin": 0.05, "one-shot HSE06 against r²SCAN+rVV10": {"on_each_member's_sign": {"agree": 3, "disagree": 0}, "on_each_pair's_order": {"agree": 2, "disagree": 0, "too_close_to_tell": 1}, "mean_difference": 0.71, "mean_absolute_difference_as_percent_of_the_mean_size": 12.8, "mean_absolute_difference_in_changes_between_members_as_percent_of_their_mean_size": 14.3}}}, {"quantity": "the mean surface stress, in N/m", "methods_and_checks": ["Single points, in VASP unless another code is named, on r²SCAN+rVV10 structures that the learned potential PET-MAD searched, at 0 K with static nuclei. One-shot HSE06 is HSE06's energy and levels on r²SCAN+rVV10's orbitals, without self-consistency. It hasn't been checked against measurements. A search with twice the effort, from another seed, found a lower form, by over 0.02 J/m², in 3 of 34 films with an ending or moved ions that keep their phase. The largest gain was 0.09 J/m², or 8% of their mean surface energy. The records give the forms so found, but a film with no such start may have missed as much."], "members": [{"member": "HfO2", "r²SCAN+rVV10": 0.65}, {"member": "ZrO2", "r²SCAN+rVV10": 1.09}, {"member": "Hf0.5Zr0.5O2", "note": "The bare film that its change counts from is only metastable, 0.30 J/m² over one that has left the phase, in r²SCAN+rVV10.", "r²SCAN+rVV10": 0.64}]}]}